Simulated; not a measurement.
{"formula": "CaAlTaO5", "space_group": "C2/c", "property": "elastic stiffness", "method": {"name": "r²SCAN, from the stresses under strains of about 1% with the atoms relaxed, at 0 K", "program": "dft", "known_error": "In our tests of r²SCAN on semiconductors and insulators without moments, the bulk modulus was typically 6% from the measured one (167 crystals), and the shear modulus 4%, mostly too high (57)."}, "notes": ["The constants are the independent ones, in Voigt's notation, with x along a and y in the plane of a and b.", "The first three moduli are a polycrystal's, as Hill's means of Reuss's and Voigt's bounds, and they give the sound speeds and the Debye temperature. The hydrostatic bulk modulus is a single crystal's, in the limit of zero pressure. The minimum conductivity is Cahill's estimate of what vibrations alone would carry in the same solid fully disordered, at high temperature, and isn't the crystal's.", "An elastically stable crystal can still have unstable vibrations.", "The values leave out spin–orbit coupling.", "The remaining notes are on the crystal's structure and ground state.", "In a wide-gap oxide of Ti, V, Nb, Ta, Mo or W, the gap in r²SCAN is typically 0 to 15% below the measured edge of absorption, by our tests."], "caution": "Some of these results are doubtful; see the notes after them.", "values": {"bulk_modulus_GPa": 121, "shear_modulus_GPa": 47.4, "young_modulus_GPa": 126, "poisson_ratio": 0.33, "elastically_stable": true, "elastic_constants_GPa": {"C11": 159, "C12": 80.6, "C13": 64.8, "C22": 297, "C23": 84.5, "C33": 243, "C44": 43.5, "C55": 104, "C66": 17.4, "C15": 49.0, "C25": 9.1, "C35": -18.0, "C46": 15.7}, "density_g_per_cm3": 5.41, "hydrostatic_bulk_modulus_GPa": 112, "bulk_modulus_bounds_GPa": [112, 129], "shear_modulus_bounds_GPa": [30.6, 64.3], "universal_anisotropy_index": 5.6, "bulk_over_shear_modulus": 2.54, "young_moduli_along_x_y_z_GPa": [104, 243, 192], "linear_compressibilities_along_x_y_z_per_TPa": [5.53, 1.38, 1.99], "longitudinal_sound_speed_km_per_s": 5.83, "transverse_sound_speed_km_per_s": 2.96, "mean_sound_speed_km_per_s": 3.32, "debye_temperature_K": 425, "minimum_lattice_thermal_conductivity_W_per_m_K": 1.2}, "structure": {"cell": {"a": 6.719, "b": 8.939, "c": 7.368, "beta": 114.4}, "sites": [["Ca", "4e", 0, 0.3325, 0.25], ["Al", "4e", 0, 0.6835, 0.25], ["Ta", "4a", 0, 0, 0], ["O", "4e", 0, 0.0744, 0.25], ["O", "8f", 0.1037, 0.2038, 0.6128], ["O", "8f", 0.1913, 0.4419, 0.9127]], "relaxed_in": "r²SCAN", "starting_structure": "a calculated one from the Materials Project"}, "ground_state": {"method": "r²SCAN", "program": "dft", "energy_above_hull_meV_per_atom": 7, "magnetic_order": "none"}, "notes_on_the_results": {"notes": ["The crystal is so anisotropic that its polycrystal's shear modulus, and what follows from that, is only a rough guide."]}, "run_times": {"this_property": ["r²SCAN relaxation in a fixed cell for the elastic constants, 9 runs (16 atoms, 100 k-points): from 20 s (5 steps) to 1.7 min (6 steps) on 4 vCPUs, summing to 7.7 min."]}}